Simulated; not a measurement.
{"formula": "Ba5RhPd", "space_group": "C2/c", "property": "electric field gradients and quadrupole couplings", "method": {"name": "r²SCAN", "program": "our DFT code", "known_error": "In our tests on 74 crystals, 83 quadrupole couplings of various elements lay typically 10% from the measured ones, and within 25% four times in five, though small ones can be far off."}, "notes": ["The gradients are for atoms at rest. Vzz is the tensor's principal value of largest size. A coupling is the size of eQVzz/h, for the isotope's tabulated quadrupole moment Q (Stone, IAEA, INDC(NDS)-0833, 2021). A site's number counts its element's sites in the structure's order.", "The gradient at Pd is what is left of large parts that cancel. In our repeats of gradients over 0.3 × 10²¹ V/m² that passed our other checks, our DFT code's and VASP's sizes differed by over a quarter at 3 of 36 sites of Pd and 12 of 55 of Pt."], "caution": "Some of these results are doubtful; see the notes after them.", "values": {"sites": {"Ba1": {"Vzz_1e21_V_per_m2": -7.9, "asymmetry": 0.54, "Vzz_axis": "towards a neighbouring Rh", "isotope": "137Ba", "quadrupole_coupling_size_MHz": 45.1, "highest_NQR_line_MHz": 23.6}, "Ba2": {"Vzz_1e21_V_per_m2": -6.67, "asymmetry": 0.64, "Vzz_axis": "at 79° to its shortest bond (to Rh)", "isotope": "137Ba", "quadrupole_coupling_size_MHz": 38.1, "highest_NQR_line_MHz": 20.3}, "Ba3": {"Vzz_1e21_V_per_m2": -3.2, "asymmetry": 0.46, "Vzz_axis": "at 58° to its shortest bond (to Rh)", "isotope": "137Ba", "quadrupole_coupling_size_MHz": 18.3, "highest_NQR_line_MHz": 9.45}, "Rh": {"Vzz_1e21_V_per_m2": -7.44, "asymmetry": 0.63}, "Pd": {"Vzz_1e21_V_per_m2": -9.12, "asymmetry": 0.4, "isotope": "105Pd", "quadrupole_coupling_size_MHz": 146, "highest_NQR_line_MHz": 42.4}}}, "structure": {"cell": {"a": 11.839, "b": 10.212, "c": 11.635, "beta": 109.81}, "sites": [["Ba", "4e", 0, 0.7395, 0.25], ["Ba", "8f", 0.1138, 0.3058, 0.1544], ["Ba", "8f", 0.1874, 0.0316, 0.5032], ["Rh", "4c", 0.25, 0.25, 0], ["Pd", "4e", 0, 0.0518, 0.25]], "relaxed_in": "r²SCAN", "starting_structure": "a calculated one from the Alexandria database"}, "ground_state": {"method": "r²SCAN", "program": "our DFT code", "energy_above_hull_meV_per_atom": 92, "magnetic_order": "none"}, "notes_on_the_results": {"notes": ["At Rh and Pd, a coarser mesh of k-points may change the gradient by up to a quarter, or by 0.04 × 10²¹ V/m² where it is small."]}, "run_times": {"this_property": ["Our DFT code, r²SCAN single point with electric field gradients, 2 runs (14 atoms): 34 s (300 k-points) and 50 s (147 k-points) on 16 vCPUs (Intel Xeon)."]}}